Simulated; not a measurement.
{"formula": "FeIr6Zn", "space_group": "P4/mmm", "property": "magnetic ground state among collinear orders", "method": {"name": "r²SCAN", "program": "dft", "known_error": "On metals of V to Ni other than oxides and halides in our tests, it told rightly whether a magnet has a net moment or is an antiferromagnet in 82 of 96, made strong magnets' net moments 14% too large on average, and gave moments to 13 of 22 that have no magnetic order. Its competing phases and elements may have used any of our builds. Put on one zero, their energies agreed within 0.13 meV per atom in nine of ten, but about one magnetic run in fifty ended in another state."}, "notes": ["The moments are spins alone, and a site's is that within a sphere whose radius is about 0.4 of its atom's shortest bond.", "A label such as Ir3 counts that element's sites, in the structure's order.", "The values with spin–orbit coupling rest on a further run, with no atom moved and the spins started along c. All the others leave it out.", "r²SCAN puts the magnetic metals Cr, Fe and Co too low in energy beside many of their compounds, so one that has been made can seem unstable, most of all where that element is among its competing phases.", "Plain r²SCAN's moments in the antiferromagnetic metals that we tested were about right where the measured ones are large, but 1 to 2 μB too high where those are about 2 μB or less. Plain r²SCAN also gives moments, small or large, to many metals that have no magnetic order."], "caution": "Some of these results are doubtful; see the notes after them.", "values": {"magnetic_order": "antiferromagnetic", "kind_of_order_is_decided_in_this_method": true, "net_moment_μB_per_formula_unit": 0.0, "site_moments_μB": {"Fe": [3.18, -3.18], "Ir3": [0.06, -0.06, 0.0]}, "with_spin_orbit": {"sizes_of_spin_moments_μB": {"Fe": 3.15}}, "without_it_on_the_same_k_points": {"sizes_of_spin_moments_μB": {"Fe": 3.18}}, "list_of_orders": [{"order": "the ground state's order (spins opposed in half of the Fe–Fe pairs at 3.83 Å and none at 7.60 Å)", "energy_meV_per_magnetic_atom": -71}, {"order": "spins opposed in half of the Fe–Fe pairs at 3.83 Å and all at 7.60 Å", "energy_meV_per_magnetic_atom": -70}, {"order": "spins opposed in none of the Fe–Fe pairs at 3.83 Å and all at 7.60 Å", "energy_meV_per_magnetic_atom": -2.7}, {"order": "parallel spins", "energy_meV_per_magnetic_atom": 0}, {"order": "spins opposed in all of the Fe–Fe pairs at 3.83 Å and none at 7.60 Å", "energy_meV_per_magnetic_atom": 120}]}, "structure": {"cell": {"a": 3.821, "c": 7.631}, "sites": [["Fe", "1a", 0, 0, 0], ["Ir", "1c", 0.5, 0.5, 0], ["Ir", "1d", 0.5, 0.5, 0.5], ["Ir", "4i", 0, 0.5, 0.2458], ["Zn", "1b", 0, 0, 0.5]], "relaxed_in": "r²SCAN", "starting_structure": "a calculated one from the Alexandria database"}, "ground_state": {"method": "r²SCAN", "program": "dft", "energy_above_hull_meV_per_atom": 99}, "notes_on_the_results": {"notes": ["By their coarse meshes of k-points, the list's energies can be several meV off.", "Spins are opposed in half of the Fe–Fe pairs at 3.82 Å and in all at 5.40 Å. The spins form alternating (100) layers, 3.8 Å apart.", "This is the lowest state found from seven collinear starts. The list's distances and energies, per Fe, are from rougher runs with fewer k-points, on the structure relaxed from parallel spins. With the two compared states relaxed and with the full k-points, this state lies 75 meV per Fe below parallel spins. The list leaves out further states, from +123 up."]}}